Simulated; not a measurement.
{"property": "adsorption energy", "adsorbate": "H2O", "adsorbate_name": "water", "adsorbate_formula": "H2O", "surface": "TiN(111), with a full layer of F in the places of the next N", "series": ["Adsorption of the hydrides of C, N, O and F on TiN(111), with a full layer of F in the places of the next N, changing the element", "Adsorption of water and the alcohols, ROH, on TiN(111), with a full layer of F in the places of the next N, changing the group R", "Adsorption of OHx on TiN(111), with a full layer of F in the places of the next N, changing the number of H", "Adsorption of oxidants on TiN(111), with a full layer of F in the places of the next N, changing the oxidant", "Adsorption of H2O on TiN(111), changing how the surface is ended"], "definition": "The energy of the slab with one adsorbate, less those of the relaxed clean slab and the free adsorbate, so that a negative one means binding. It has no zero-point, thermal or spin–orbit term.", "method": "Plane-wave PAW DFT, with a dipole correction and Gaussian smearing of 0.2 eV, extrapolated to none. r²SCAN+rVV10 relaxed the slabs at a cutoff of 570 eV with a shifted 2×2 mesh, and their energies are single points with a shifted 3×3 mesh. rev-vdW-DF2 and vdW-DF2 each relaxed the lowest structure and its references again, with no search of its own (so a looser form may be lower in it) and with the slab scaled to its own lattice, at 510 eV (570 for vdW-DF2). The free adsorbate is in a box, at Γ with 0.01 eV of smearing. The DFT code's cutoffs are the middle of a smooth edge, and its single points have its search for lower electronic states. The slab's runs have no spin.", "slab": "The slab was cut from the bulk crystal, with 7 atomic layers, of which 4 are Ti. The lowest 3 are held at the bulk's places. A held layer of O covers its back. Its cell has 48 Ti, 36 N, 12 F and 12 O, and one adsorbate on one side, which is 1.08 per nm².", "search": "The learned potential PET-MAD with D3 and another learned potential proposed poses from 208 starts and 24 further moves. DFT took a few steps in 10 trials, and went on to relax 4. The search was for the whole molecule, and didn't look for its reactions, whose products may lie much lower. Starts were put in contact, so a barrier may lie between the gas and a structure here.", "known_errors": "This sort of face wasn't checked against measurements. On others r²SCAN+rVV10 mostly bound small adsorbates too strongly, with mean errors of 23% for atoms, radicals and CO on bare metals, 31% for other molecules there and 41% on bare conducting compounds. Against the RPA on its own structures, on Cu, Ru, Mo and TiN, r²SCAN+rVV10 bound molecules more strongly by 0.42 eV on average (44%, in 38 cases), and atoms and radicals by 0.45 eV (12%, in 17). rev-vdW-DF2 did so by 21% and 13%. In 70 random cases, two searches that were at least as thorough as this one differed by over 0.05 eV in five (by up to 1.2 eV, or about 50%), and in a sixth only one of them found a minimum with the molecule whole. So a lower structure is missed in a few per cent or more. In 25 cases, 1.3 to 2 times the area moved the energy by 0.02 eV on average (1%), and 0.19 at most. On ten metallic faces two more held layers moved CO's and O's energies by 0.06 eV on average (2%), and by 0.13 at most.", "notes": ["The full, ordered layer is an idealised ending."], "adsorption_energy_eV": {"r²SCAN+rVV10": -0.15, "rev-vdW-DF2": -0.11, "vdW-DF2": -0.14}, "agreement": "The 3 functionals agree on the sign. They span 0.04 eV, or 27% of r²SCAN+rVV10's value.", "in_r²SCAN+rVV10": {"geometry": {"about": "A bond here is a distance within 0.4 Å of the sum of two covalent radii, or 0.3 Å with H.", "binding": "No atom of it is within bonding distance of the surface, and it has no ordinary hydrogen bond.", "pair_that_comes_nearest_to_a_bond_ang": {"adsorbate O to surface Ti": 3.6}, "height_of_its_lowest_O_over_the_outermost_F_ang": 2.36, "its_most_changed_bonds_free_and_adsorbed_ang": {"O–H": [[0.96, 0.961], [0.96, 0.961]]}, "largest_move_in_the_slab_but_for_H_ang": {"F": 0.03}, "shortest_distance_to_its_periodic_images_ang": 9.08}, "parts_of_the_energy_eV": {"straining_the_slab": 0.02, "straining_the_adsorbate": 0.0, "joining_the_two_in_those_shapes": -0.17}, "rVV10's_term_within_the_whole_eV": -0.08, "bader_charges_e": {"net_on_the_adsorbate's_atoms": 0.01}, "dipole_of_the_free_adsorbate_debye": 1.84, "work_function_clean_and_covered_eV": [4.33, 4.37], "d_band_centre_of_the_clean_site_from_the_fermi_level_eV": {"Ti": 0.66}, "vibrations": {"about": "Harmonic and unscaled. The slab is fixed. Modes against the surface are rough, and those under 100 cm⁻¹ aren't listed.", "free_per_cm": [3914, 3808, 1639], "adsorbed_per_cm": [3898, 3796, 1638, 199, 125], "change_of_zero_point_energy_on_adsorption_eV": 0.03}, "other_relaxed_structures": [{"binding": "No atom of it is within bonding distance of the surface. It donates 1 hydrogen bond.", "energy_from_the_same_zero_eV": -0.14}], "structure": {"about": "In Å, from the slab's nearest atom, with z along the outward normal.", "cell_ang": [[10.347, 0.0, 0.0], [-5.174, 8.961, 0.0], [0.0, 0.0, 26.0]], "adsorbate": ["O 0.79 1.44 2.43", "H 0.18 2.17 2.57", "H 0.22 0.70 2.22"], "nearest_atoms_of_the_slab": ["F 0.00 0.00 0.00", "F -0.03 3.04 0.07", "F 2.65 1.50 0.06", "Ti 0.91 1.56 -1.16", "F -2.55 1.53 0.13", "F 2.61 -1.46 0.12", "Ti -1.78 0.04 -1.18", "Ti 0.93 -1.52 -1.18", "F -2.55 -1.49 0.08", "F 2.61 4.52 0.12"]}}, "as_the_other_functionals_relaxed_it": {"rev-vdW-DF2": {"lattice_longer_by_percent": 0.1, "distance_from_its_H_to_F_ang": 2.2}, "vdW-DF2": {"lattice_longer_by_percent": 2.5, "distance_from_its_H_to_F_ang": 2.22}}, "orbital_levels_from_the_vacuum_eV": {"about": "An empty level within 1.2 eV of the vacuum is left out.", "r²SCAN+rVV10": {"free_adsorbate": {"highest_filled": -7.59}}}, "runs_below": "They are those on the slab with its adsorbate, and any that ran out of memory. The references' had like inputs, and are left out with their warnings. The first steps were stopped after six on purpose, which the DFT code can call a failure.", "run_times": ["relaxations with a learned potential, and not DFT (111 atoms): 20 s on one shared H100.", "search for poses with the learned potential PET-MAD-S 1.6.0 and D3 (111 atoms): 719 s on 16 vCPUs (AMD EPYC).", "r²SCAN+rVV10 first steps from several poses in the DFT code, 3 runs (111 atoms): 698 to 1,329 s each on 8 vCPUs (AMD EPYC).", "r²SCAN+rVV10 relaxation, 4 runs (111 atoms): 105 to 404 s each on 8 vCPUs (AMD EPYC).", "r²SCAN+rVV10 forces at displaced structures, for vibrations, in the DFT code (111 atoms): 1,644 s on 8 vCPUs (AMD EPYC).", "r²SCAN+rVV10 single point, 3 runs (111 atoms): 351 to 471 s each on 8 vCPUs (AMD EPYC).", "rev-vdW-DF2 relaxation (111 atoms): 280 s on 8 vCPUs (AMD EPYC).", "rev-vdW-DF2 single point (111 atoms): 126 s on 8 vCPUs (AMD EPYC).", "vdW-DF2 relaxation (111 atoms): 240 s on 8 vCPUs (AMD EPYC).", "vdW-DF2 single point (111 atoms): 161 s on 8 vCPUs (AMD EPYC)."]}